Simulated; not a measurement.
{"formula": "Mg2InPN4", "space_group": "Pmn2_1", "property": "point defect", "of": {"defect": "Pr on In's site"}, "method": {"name": "HSE06 supercell at one k-point, with the atoms held where r²SCAN left them after a search in PBEsol, and corrected for its size, with the 4f electrons of Pr held in the core, as many as Pr³⁺ has", "program": "VASP 6.6.1, with our DFT code for the band gap and the permittivities, and pydefect 0.10.1 for the correction", "known_error": "This sort of defect wasn't checked systematically, but donors' levels deeper than 0.1 eV were 0.3 eV from measured ones on average, and anion vacancies' 0.5 eV; any level at which the 4f shell of Pr gains or loses an electron is missing, and so is any charge that needs one; it binds localised holes less deeply than our study in r²SCAN, by up to 2 eV in the widest gaps."}, "notes": ["Charges from +2 to −2 were calculated, in a supercell of 64 atoms whose images lie 10.0 Å apart. There, at one mean-value k-point, away from Γ, VASP relaxed 15 defect structures with PBEsol, and then, with r²SCAN, the best at each charge that the defect held. A relaxation stops, often at its first step in the second functional, once it is predicted to gain under 4 meV more in the first or 8 meV in the second, and that gain is counted. One that runs out of steps may have up to 50 meV left. The size correction (after Kumagai and Oba) uses a static permittivity of 7.8 to 9.9 by axis.", "The 4f electrons of Pr are held in the core, so any band edge, level or trapping that they would bring is left out.", "An electron that might trap itself beside it wasn't sought. Only the nearest neighbours are listed, so longer bonds may be left out.", "The remaining notes are on the crystal's structure and ground state.", "The gap in r²SCAN is typically 20 to 30% too narrow, by our tests."], "caution": "Some of these results are doubtful; see the notes after them.", "values": {"host_band_gap_eV": 3.22, "stable_charges": [0], "transition_levels": []}, "structure": {"cell": {"a": 6.433, "b": 5.662, "c": 5.23}, "sites": [["Mg", "4b", 0.2472, 0.169, 0], ["In", "2a", 0, 0.3522, 0.4981], ["P", "2a", 0, 0.676, 0.9925], ["N", "2a", 0, 0.3938, 0.0828], ["N", "2a", 0, 0.6898, 0.6775], ["N", "4b", 0.2078, 0.8188, 0.1046]], "relaxed_in": "r²SCAN", "starting_structure": "a calculated one from the Alexandria database"}, "ground_state": {"method": "r²SCAN", "program": "our DFT code", "energy_above_hull_meV_per_atom": 8, "magnetic_order": "none"}, "notes_on_the_results": {"notes": ["VASP then ran HSE06 on two of the defect's structures and on the perfect cell, with the atoms held. Those are the states that were stable in r²SCAN or might become so, and the hybrid hasn't tested any other charge. The valence-band top is the perfect cell's highest level, moved by r²SCAN's step from its k-point to the true top, and the gap of 3.2 eV is HSE06's by our DFT code.", "The defect is neutral at every Fermi level, with no level found in the gap. No positive state was found to be stable in the gap (though the crossing (+1/0) lies only 0.08 eV inside the valence band). No negative state was found to be stable in the gap.", "Counting from the valence-band top, the study from r²SCAN's energies, in the same gap, has (+1/0) at 0.10 eV. That study's energy at a charge of +1 isn't plain r²SCAN's, whose self-interaction tends to spread a carrier. The trapped hole's energy is taken from its orbital, as calculated in the same structure without that carrier.", "At a charge of 0, it has 4 N at 2.30 to 2.39 Å, where In had 4 N at 2.13 to 2.19 Å.", "HSE06 often makes so wide a gap too narrow, by a few tenths of an eV or, in the widest, by over 2 eV, so levels may lie further from one edge or both than is given, and one just inside the true gap may be missed."]}, "run_times": {"this_property": ["Our DFT code, r²SCAN single point (16 atoms, 48 k-points): 7 s on 4 vCPUs (Intel Xeon 6975P-C).", "Our DFT code, HSE06 single point with band energies (16 atoms, 54 k-points, bands at 2 k-points): 54 s on 16 vCPUs (AMD EPYC).", "Our DFT code, r²SCAN single point with band energies (16 atoms, 108 k-points, bands at 4 k-points): 18 s on 4 vCPUs (AMD EPYC).", "Our DFT code, r²SCAN DFPT Γ-point phonons, permittivity and Born charges with their ground state (16 atoms, 96 k-points, further k-points of its own for the field's response): 52 s on 16 vCPUs (AMD EPYC).", "pydefect, finite-size charge corrections, 16 runs: 2 to 4 s each on 4 vCPUs (AMD EPYC), summing to 38 s.", "Its runs, timed or not, include those on the perfect crystal, and the semilocal search for the defect's structures."]}}